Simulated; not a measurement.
{"formula": "Cu3Nb2O8", "space_group": "P-1", "property": "band gap and magnetic moments under pressure", "method": {"name": "r²SCAN, from cells of slightly less and more volume with the shape and atoms relaxed, at 0 K", "program": "dft", "known_error": "In our tests of r²SCAN on nine mostly stiff crystals without moments, the gap's dE/d ln V was on average 1.0 eV from the measured one and its dE/dP 7 meV per GPa, though a soft crystal's error per GPa can be many times that, and those tests say nothing of a magnet's slopes."}, "notes": ["The remaining notes are on the crystal's structure and ground state.", "A crystal with this formula and space group has been made, but this one began from another, predicted structure, and needn't have the same arrangement of atoms.", "r²SCAN can choose the wrong magnetic order, or give one to a crystal that really has none."], "caution": "Some of these results are doubtful; see the notes after them.", "values": {"gap_slope_with_pressure_meV_per_GPa": null, "gap_slope_with_log_volume_eV": null, "least_direct_gap_slope_with_log_volume_eV": null, "log_moment_slope_with_log_volume": 0.12, "hydrostatic_bulk_modulus_GPa": 35.0}, "structure": {"cell": {"a": 5.714, "b": 5.289, "c": 6.477, "alpha": 79.1, "beta": 95.11, "gamma": 65.28}, "sites": [["Cu", "1a", 0, 0, 0], ["Cu", "2i", 0.2697, 0.154, 0.3383], ["Nb", "2i", 0.3623, 0.367, 0.8364], ["O", "2i", 0.0984, 0.6996, 0.6807], ["O", "2i", 0.2457, 0.1456, 0.0383], ["O", "2i", 0.314, 0.6083, 0.1068], ["O", "2i", 0.3866, 0.1655, 0.6195]], "relaxed_in": "r²SCAN", "starting_structure": "a calculated one from the Open Quantum Materials Database"}, "ground_state": {"method": "r²SCAN", "program": "dft", "energy_above_hull_meV_per_atom": 89, "band_gap_eV": 1.38, "magnetic_order": "antiferromagnetic"}, "notes_on_the_results": {"notes": ["With 2% less and more volume (steps of 0.02 in ln V), and the shape and atoms relaxed, in the same magnetic order, the pressure changes by +0.79 and −0.61 GPa, which is a bulk modulus of 35.0 GPa. Each 1% of volume changes a by 0.08%, b by 0.42% and c by 0.29%, and the angles too.", "The r²SCAN gap changes by −27 meV when squeezed and by +15 meV when stretched. Those make no single slope. The squeezed side alone gives a dE/d ln V of 1.34 eV and the stretched side 0.73, and neither counts as a result.", "The least direct gap changes by −43 meV when squeezed and by +23 meV when stretched. Those make no single slope. The squeezed side alone gives a dE/d ln V of 2.13 eV and the stretched side 1.17, and neither counts as a result.", "The integral of the spin density's size, which is 0.24 μB per atom, changes by −0.27% when squeezed and by +0.22% when stretched, so d ln m/d ln V is 0.12.", "The remaining notes are on the crystal's structure and ground state.", "The crystal's relaxation moved far from the starting structure.", "Another structure of this formula, one from the Materials Project in space group P-1 too but with its atoms arranged differently, lies 60 meV per atom below the crystal.", "Without a U, the gap in r²SCAN of a compound with moments on an open d shell can be several times too narrow."]}, "run_times": {"this_property": ["r²SCAN relaxation in a fixed cell, 11 runs (26 atoms, 112 k-points, spin-polarised): from 49 s (3 steps) to 99 s (6 steps) on 16 vCPUs (AMD EPYC), summing to 13 min.", "r²SCAN single point with band energies, 3 runs (26 atoms, 112 k-points, bands at 78 k-points, spin-polarised): 43 to 60 s each on 16 vCPUs (AMD EPYC), summing to 2.6 min.", "Together these used 4.1 vCPU-hours."]}}